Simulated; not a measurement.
{"fragment": "AlH(acac)", "formula": "AlC5H8O2", "abbreviations": {"acac": "acetylacetonate, C5H7O2"}, "face": "Cu(111)", "about": "Part of a network of reactions for the thermal atomic layer deposition of Cu on itself. The slab was cut from the crystal at rev-vdW-DF2's lattice (a = 3.608 Å), and is 6.2 Å thick, with its lowest 50% of atoms held. In rev-vdW-DF2's tests of this slab with Cl, CO and an adatom, a finer k-mesh than the energies' moved an energy of adsorption by up to 0.02 eV (1.4%), a wider cell (where the site was the same) by 0.03 eV (2.2%), and more held layers by 0.04 eV (3.0%), where the percentages are of those energies' mean size.", "method": "Plane-wave PAW DFT. rev-vdW-DF2 made the structures and vibrations, from starts that learned potentials proposed, and r²SCAN+rVV10, optB88-vdW and RPBE are single points on those structures. optB88-vdW is close kin to rev-vdW-DF2, so their agreement shows little, and RPBE has no dispersion, so it binds large fragments too weakly. A star marks what is adsorbed. Each fragment is alone in its cell on a clean face, where a film that grows is crowded and rough. Energies are electronic, with no zero-point energy unless they say so. The slab is Cu64, with its lowest 32 atoms held, in a cell of 0.90 nm² by 25 Å, with a dipole correction. Its k-mesh is 2×2 shifted for structures and 4×4 shifted for energies, which are extrapolated from a Gaussian smearing of 0.2 eV. Each energy had a search for lower electronic states. rev-vdW-DF2's also tested for a magnet, and the other methods have spin only where it found one. Free molecules and solids were relaxed in rev-vdW-DF2 too, in cells and meshes of their own, and each method has one cutoff for them and the slab. Atoms count as bonded within 1.22 times the sum of their covalent radii plus 0.1 Å, and hollows of different stacking aren't told apart. Wavenumbers are with the slab held still, so by the reduced mass the stretch of a bond to one of its atoms is too low, by up to about half where that atom is much the lighter.", "search": "The learned potential PET-MAD relaxed 112 starts, which were made by docking it at random sites. It then tried 96 changes to the lowest. Another learned potential relaxed 144 more starts. DFT relaxed 5 of the proposed structures.", "known_errors": ["Against 9 binding energies of H, O and small molecules on Ru, Rh and Ir, derived from measurements, the mean absolute error was 0.33 eV (29% of the mean size) in rev-vdW-DF2, 0.49 (43%) in r²SCAN+rVV10, 0.33 (29%) in optB88-vdW and 0.29 (25%) in RPBE. In rev-vdW-DF2, all of them were too strong. RPBE's error is mostly that of NH₃ and two alkanes, which it binds too weakly or not at all. In rev-vdW-DF2, 7 differences between them of over 0.2 eV (0.61 on average) were 25% off, and 100% had the right sign. So rev-vdW-DF2 missed our pass mark (0.2 eV and 25%, with differences under 50% off and 85% right in sign). Trends between faces are barely tested. No measured case had a halogen, a precursor or a large ligand, or was on Mo or a compound.", "In all 26 whole reactions that were checked against tabulated enthalpies (of metal halides, carbonyls and RuO₄), all four methods put the way from the gaseous precursor to the film too far uphill, by a mean 1.6 to 1.9 eV a molecule (47% to 57% of the mean size). Their spread doesn't show this error, and how it's shared among the steps is unknown.", "A random 75 early fragments were searched again, about three times as hard and from another seed. In rev-vdW-DF2 that found a state over 0.1 eV lower (3% of a mean formation energy) in 6 of them, by at most 0.8 eV. The larger ones among them had had about 50 to 65 starts on PET-MAD, where later ones have 112."], "first_starts_that_became_something_else_on_PET-MAD": {"Al(acac)* + H*": 22, "Al(Hacac)*": 1, "AlH(cyclo[C(CH3)(O)C(CH3)(O)CH])*": 1}, "formation_energy_eV": {"reaction": "Al(solid) + 5 CH4(g) + 2 H2O(g) → AlH(acac)* + 8 H2(g)", "rev-vdW-DF2": 2.76, "r²SCAN+rVV10": 3.09, "optB88-vdW": 2.4, "RPBE": 4.75, "range": "2.35 eV, 72% of their mean size (0.69 eV without RPBE)", "signs": "agree"}, "in_rev-vdW-DF2": {"bonded": "Al to 3 Cu; H to 1 Cu", "bonds_to_the_slab_Å": {"Al1–Cu(s)": [2.43, 2.49, 2.52], "H16–Cu(s)": [1.71]}, "own_bonds_Å": {"C2–C6": 1.49, "Al1–O7": 1.82, "C6–O7": 1.3, "C6–C8": 1.4, "C8–C10": 1.4, "C10–C11": 1.49, "Al1–O15": 1.82, "C10–O15": 1.3, "Al1–H16": 1.72}, "bader_charge_e": 0.59, "bader_charges_e": {"Al1": 2.14, "C2": 0.01, "C6": 0.71, "O7": -1.3, "C8": -0.05, "C10": 0.71, "C11": 0.01, "O15": -1.3}, "work_function_eV": {"clean": 5.02, "with_it": 3.71}, "d_band_centre_of_the_bonded_atoms_when_clean_eV": -2.44, "largest_move_of_a_slab_atom_Å": 0.17, "wavenumbers_cm-1": "34 36 52 67 72 122 131 146 158 173 230 269 370 372 408 451 520 530 619 627 696 788 930 932 995 1001 1005 1006 1022 1169 1283 1331 1332 1344 1347 1398 1407 1421 1424 1497 1516 2876 2888 2992 2992 3055 3056 3118", "poses_and_their_eV_above_it_on_the_structures_mesh": [["Al to 3 Cu; H to 1 Cu", 0.0], ["Al to 3 Cu", 0.12]], "structure_Å": "Al1 0.00 0.00 1.99; C2 2.37 2.62 3.91; H3 3.08 1.96 4.41; H4 2.18 3.52 4.51; H5 2.84 2.93 2.95; C6 1.12 1.88 3.58; O7 1.30 0.69 3.07; C8 -0.15 2.43 3.79; H9 -0.21 3.44 4.20; C10 -1.35 1.73 3.58; C11 -2.67 2.33 3.90; H12 -2.60 3.23 4.52; H13 -3.32 1.58 4.37; H14 -3.15 2.59 2.93; O15 -1.38 0.54 3.06; H16 0.06 -1.72 1.87; Cu(s) 0.05 -1.60 0.16; Cu(s) -1.24 0.69 -0.06; Cu(s) 1.31 0.69 -0.05"}, "run_times": ["a search for a fragment's poses with the learned potential PET-MAD (80 atoms): 1,355 s on 16 vCPUs (Intel Xeon).", "relaxations with a learned potential, and not DFT (80 atoms): 33 s on one shared H100.", "rev-vdW-DF2 relaxation of a slab, 6 runs (64 to 80 atoms): 33 to 995 s each on 16 vCPUs (AMD EPYC, Intel Xeon).", "rev-vdW-DF2 single point on a slab, with a search for lower electronic states, 3 runs (64 to 80 atoms): 22 to 380 s each on 16 vCPUs (AMD EPYC).", "r²SCAN+rVV10 single point on a slab, with a search for lower electronic states, 2 runs (64 to 80 atoms): 210 to 309 s each on 16 vCPUs (AMD EPYC).", "optB88-vdW single point on a slab, with a search for lower electronic states, 2 runs (64 to 80 atoms): 73 to 118 s each on 16 vCPUs (AMD EPYC, Intel Xeon).", "RPBE single point on a slab, with a search for lower electronic states, 2 runs (64 to 80 atoms): 50 to 62 s each on 16 vCPUs (AMD EPYC).", "rev-vdW-DF2 force constants of an adsorbate by finite differences in the DFT code, 3 runs (80 atoms): 465 to 1,614 s each on 16 vCPUs (AMD EPYC, Intel Xeon)."]}